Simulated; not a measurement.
{"formula": "Ti2Sb", "space_group": "I4/mmm", "property": "relaxed structure and formation energy", "method": {"name": "r²SCAN", "program": "dft", "known_error": "On compounds other than oxides and halides in our tests, it missed measured formation enthalpies by 0.06 eV per atom and volumes by 1.6% on average. Its competing phases and elements may have used one too. Put on one zero, their energies agreed within 0.13 meV per atom in nine of ten, but about one magnetic run in fifty ended in another state."}, "notes": ["A learned potential took the relaxation's first steps, and DFT finished it. No distortion of lower symmetry was looked for, except any that an order of spins or orbitals brings, so the crystal may be unstable against one.", "The values with spin–orbit coupling rest on a further run, with no atom moved and the spins started along c. All the others leave it out.", "The hull is built from a list of measured and predicted phases of these elements, in the same method. Most of those were relaxed by a learned potential and then loosely by DFT, which in a few left the potential's cell as it was.", "In our tests the cohesive energies of 22 transition metals missed by 0.4 eV per atom on average, and a compound carries its elements' errors in proportion.", "The states at the Fermi level are averaged over about 0.1 eV.", "A label such as Ti1 counts that element's sites, in the structure's order.", "The formation energy is relative to ω-Ti (lower in r²SCAN than its usual form) and rhombohedral Sb.", "The relaxed crystal is itself among the listed phases, one from the Materials Project.", "r²SCAN can give a metal moments that are too large, or that the real one lacks, and can choose the wrong order."], "caution": "Some of these results are doubtful; see the notes after them.", "structure": {"cell": {"a": 3.948, "c": 14.596}, "sites": [["Ti", "4c", 0, 0.5, 0], ["Ti", "4e", 0, 0, 0.1687], ["Sb", "4e", 0, 0, 0.3583]], "relaxed_in": "r²SCAN", "before_relaxation": {"source": "a calculated one from the Materials Project", "space_group": "I4/mmm", "cell": {"a": 3.921, "c": 14.736}, "sites": [["Ti", "4c", 0, 0.5, 0], ["Ti", "4e", 0, 0, 0.171], ["Sb", "4e", 0, 0, 0.3597]]}}, "values": {"formation_energy_eV_per_atom": -0.547, "energy_above_hull_meV_per_atom": 0, "cohesive_energy_eV_per_atom": 4.52, "band_gap_eV": 0.0, "states_at_fermi_level_per_eV_per_atom": 0.74, "unenhanced_sommerfeld_coefficient_mJ_per_K2_per_mol_of_atoms": 1.73, "density_g_per_cm3": 6.35, "volume_Å3_per_atom": 18.95, "magnetic_order": "antiferromagnetic", "kind_of_order_is_decided_in_this_method": true, "net_moment_μB_per_formula_unit": 0.0, "formation_energy_with_spin_orbit_eV_per_atom": -0.545, "band_gap_with_spin_orbit_eV": 0.0, "states_at_fermi_level_with_spin_orbit_per_eV_per_atom": 0.74, "dimensions_of_bonding": 3, "is_polar": false, "nearest_neighbours_Å": {"Ti–Sb": 2.77, "Ti–Ti": 2.79}, "neighbours": {"Ti1": "8 Ti (4 at 2.79 and 4 at 3.16 Å) and 4 Sb at 2.86 Å [cuboctahedron]", "Ti2": "5 Sb (1 at 2.77 and 4 at 2.82 Å) and 4 Ti at 3.16 Å", "Sb": "9 Ti (1 at 2.77, 4 at 2.82 and 4 at 2.86 Å)"}, "shortest_distances_of_other_pairs_Å": {"Sb–Sb": 3.95}, "lowest_mixture_of_other_formulas": [{"formula": "Ti11Sb5", "space_group": "I422", "share_of_atoms": 0.667, "formation_energy_eV_per_atom": -0.504, "structure_is_by_analogy": true}, {"formula": "Ti5Sb3", "space_group": "Pnma", "share_of_atoms": 0.333, "formation_energy_eV_per_atom": -0.562, "structure_is_from": "the Materials Project"}], "energy_above_that_mixture_meV_per_atom": -24}, "notes_on_the_results": {"notes": ["Another structure of this formula, one from our own calculations in space group Cmce, lies 4 meV per atom below the crystal, which counts as a tie, and has nearly the same volume.", "In its magnetic order, a distortion shifts atoms by up to 0.02 Å, which is averaged out in the structure that is given."]}, "run_times": {"relaxation_and_ground_state": ["The learned potential PET-MAD, first guess at the structure, which DFT may not use (6 atoms): 13 s on 4 vCPUs (Intel Xeon).", "r²SCAN single point, 19 runs: from 5 s (6 atoms, 72 k-points, spin-polarised) to 4.4 min (24 atoms, 288 k-points, spin-polarised) on 4 vCPUs, summing to 16 min.", "r²SCAN single point (24 atoms, 288 k-points, spin-polarised): 2.6 min on 16 vCPUs (AMD EPYC).", "r²SCAN relaxation, 3 runs (spin-polarised): from 67 s (6 atoms, 400 k-points, 11 steps) to 2.3 min (24 atoms, 96 k-points, 5 steps) on 4 vCPUs, summing to 5.6 min.", "r²SCAN relaxation (24 atoms, 100 k-points, spin-polarised, 5 steps): 67 s on 16 vCPUs (Intel Xeon).", "r²SCAN single point, 3 runs (spin-polarised, light settings): from 41 s (6 atoms, 400 k-points) to 2.9 min (24 atoms, 128 k-points) on 4 vCPUs, summing to 4.8 min.", "r²SCAN single point with band energies (24 atoms, 288 k-points, bands at 116 k-points, spin-polarised): 2.6 min on 16 vCPUs (Intel Xeon).", "r²SCAN single point with density of states (24 atoms, 60 k-points, 480-point k-mesh for the density of states, spin-polarised): 2.0 min on 4 vCPUs (AMD EPYC 9R45).", "r²SCAN+SOC single point with density of states (24 atoms, 60 k-points, 480-point k-mesh for the density of states): 16 min on 16 vCPUs (AMD EPYC).", "Together these used 7.8 vCPU-hours."]}}